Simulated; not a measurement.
{"formula": "ErMn12", "space_group": "I-4m2", "property": "altermagnetism and spin splitting", "method": {"name": "r²SCAN", "program": "our DFT code", "known_error": "Its classing of a given order agreed with a second analysis for all 137 antiferromagnets in our tests, so it is as sure as the calculated order and structure."}, "notes": ["These values belong to the calculated collinear order, which may well not be the real one, and another order would have others.", "The class leaves out the moments of the 4f electrons that are held in the core, and so holds only while those have no order of their own.", "The remaining notes are on the crystal's structure and ground state.", "Er is calculated as trivalent, with its 4f electrons held in the core, so their moment and levels are left out. Its PAW file is pslibrary's, regenerated with an added f projector that was set by agreement with VASP.", "A non-collinear magnetic order, of which none was calculated, may be lower.", "r²SCAN can give a metal moments that are too large, or that the real one lacks, and can choose the wrong order.", "r²SCAN's large moments on Mn made several metals' volumes over 5% too large in our tests."], "caution": "The crystal's structure or ground state is in some doubt; see the notes after the results.", "structure": {"cell": {"a": 9.032, "c": 5.027}, "sites": [["Er", "2a", 0, 0, 0], ["Mn", "8h", 0.2464, 0.7464, 0.25], ["Mn", "8i", 0.2227, 0, 0.5275], ["Mn", "8i", 0.3515, 0, 0.0357]], "relaxed_in": "r²SCAN", "starting_structure": "a measured one from the Crystallography Open Database"}, "values": {"is_altermagnet_without_4f_moments": false, "largest_spin_moment_within_a_sphere_without_4f_moments_μB": 3.78, "best_other_order_less_best_altermagnet_meV_per_magnetic_atom": -21}, "ground_state": {"method": "r²SCAN", "program": "our DFT code", "energy_above_hull_meV_per_atom": 16, "magnetic_order_without_4f_moments": "antiferromagnetic", "kind_of_order_is_decided_in_this_method": false}, "notes_on_the_results": {"notes": ["In the calculated order, spins are opposed in all of the Mn1–Mn2 pairs at 2.51 Å and in all of the Mn1–Mn1 pairs at 2.52 Å. An element's sites are numbered as they come in the structure. The real crystal's pattern can be another.", "It isn't an altermagnet, since a translation takes one spin's atoms to the other's, which makes the two spins' bands the same at every k-point. Of the orders that were searched, the best altermagnet lies 21 meV per Mn higher. That compares the best order of each sort on the structure and k-points of the search's rougher runs, and so leaves out what each gains by relaxing.", "The remaining notes are on the crystal's structure and ground state.", "Its volume ends 19% larger than in the measured structure from which it began, which is beyond the usual error.", "The crystal's relaxation began in space group I4/mmm with 13 atoms in the primitive cell, and didn't keep that symmetry.", "The magnetic order is undecided, since the runs disagree on how the lowest states rank.", "Against the structure on which the magnetic orders were first compared, the lowest one's relaxation strains the crystal by up to 1.9% and shifts atoms by up to 0.18 Å."]}}